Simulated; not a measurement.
{"formula": "Ag3TaTe2Se2", "space_group": "Cmm2", "property": "band gap under pressure", "method": {"name": "r²SCAN+rVV10, from cells of slightly less and more volume with the shape and atoms relaxed, at 0 K", "program": "dft", "known_error": "In our tests of r²SCAN on nine mostly stiff crystals without moments, the gap's dE/d ln V was on average 1.0 eV from the measured one and its dE/dP 7 meV per GPa, though a soft crystal's error per GPa can be many times that."}, "notes": ["The slopes leave out spin–orbit coupling, which can change them.", "The remaining notes are on the crystal's structure and ground state.", "r²SCAN+rVV10 puts Cu's and Ag's filled d levels too high, so such a compound's gap is typically 0.6 to 1.1 eV too narrow, and can close."], "caution": "Some of these results are doubtful; see the notes after them.", "structure": {"cell": {"a": 8.58, "b": 9.116, "c": 6.233}, "sites": [["Ag", "2a", 0, 0, 0], ["Ag", "4c", 0.25, 0.25, 0.4907], ["Ta", "2a", 0, 0, 0.4968], ["Te", "4d", 0.26, 0, 0.2484], ["Se", "4e", 0, 0.2191, 0.7258]], "relaxed_in": "r²SCAN+rVV10", "starting_structure": "a calculated one, made by putting other elements into a structure from the Materials Project or the Crystallography Open Database and relaxing it with the learned potential PET-OMat"}, "values": {"gap_slope_with_pressure_meV_per_GPa": -41.2, "gap_slope_with_log_volume_eV": 0.98, "least_direct_gap_slope_with_log_volume_eV": 0.59, "hydrostatic_bulk_modulus_GPa": 23.7}, "ground_state": {"method": "r²SCAN+rVV10", "program": "dft", "energy_above_hull_meV_per_atom": 73, "band_gap_eV": 1.46, "band_gap_with_spin_orbit_eV": 1.39, "magnetic_order": "none"}, "notes_on_the_results": {"notes": ["With 2% less and more volume (steps of 0.02 in ln V), and the shape and atoms relaxed, the pressure changes by +0.50 and −0.45 GPa, which is a bulk modulus of 23.7 GPa. Each 1% of volume changes a by 0.33%, b by 0.32% and c by 0.36%.", "The r²SCAN+rVV10 gap changes by −21 meV when squeezed and by +18 meV when stretched, so dE/d ln V is 0.98 eV and dE/dP is −41.2 meV per GPa.", "The least direct gap changes by −14 meV when squeezed and by +10 meV when stretched, so its dE/d ln V is 0.59 eV and its dE/dP is −25.0 meV per GPa.", "A slope of under 1 eV in the volume is within the method's error, so even its sign is unsure."]}, "run_times": {"this_property": ["r²SCAN+rVV10 relaxation in a fixed cell, 6 runs (8 atoms, 150 k-points): from 11 s (2 steps) to 34 s (5 steps) on 16 vCPUs (AMD EPYC), summing to 2.3 min.", "r²SCAN+rVV10 single point with band energies, 3 runs (8 atoms, 36 k-points, bands at 37 k-points): 15 to 17 s each on 4 vCPUs (AMD EPYC), summing to 48 s.", "Together these used 41 vCPU-minutes."]}}